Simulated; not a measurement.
{"formula": "Mg4Ag2Ga5", "space_group": "P2/m", "property": "plasma frequency and Fermi velocity", "method": {"name": "r²SCAN", "program": "The DFT code and BoltzTraP2 26.3.1", "known_error": "In our tests on 28 metals, its plasma frequencies missed the measured ones by 13% in the median and were mostly too high, most of all in the magnets Fe and FeSn, at 1.7 and 2.6 times the measured."}, "notes": ["BoltzTraP2 interpolated the bands from 16472 irreducible k-points. The sums over the Fermi surface are at 300 K, without spin–orbit coupling. The plasma frequency is Drude's, unscreened. All electrons are taken to have one mean free path λ, which isn't calculated. Correlations that make electrons heavier are left out."], "structure": {"cell": {"a": 7.041, "b": 3.061, "c": 9.317, "beta": 94.35}, "sites": [["Mg", "2m", 0.2203, 0, 0.5557], ["Mg", "2m", 0.328, 0, 0.1071], ["Ag", "2n", 0.4354, 0.5, 0.357], ["Ga", "1b", 0, 0.5, 0], ["Ga", "2n", 0.0572, 0.5, 0.2942], ["Ga", "2n", 0.3071, 0.5, 0.8393]], "relaxed_in": "r²SCAN", "starting_structure": "a calculated one from the Alexandria database"}, "values": {"plasma_frequency_eV": 6.74, "rms_fermi_velocity_1e5_m_per_s": 9.81, "resistivity_times_mean_free_path_1e-16_ohm_m2": 11.3, "lowest_plasma_frequency_eV": 5.8, "highest_plasma_frequency_eV": 7.74, "resistivity_times_mean_free_path_along_best_axis_1e-16_ohm_m2": 9.24, "resistivity_times_mean_free_path_along_worst_axis_1e-16_ohm_m2": 14.4}, "ground_state": {"method": "r²SCAN", "program": "dft", "energy_above_hull_meV_per_atom": 47, "magnetic_order": "none"}, "notes_on_the_results": {"notes": ["The plasma frequency is 7.74 eV along b, 6.52 at 8° from [101] and 5.80 at 24° from [10−1], with a root mean square of 6.74. On their own k-mesh, these sums have 0.33 states per eV and atom at the Fermi level.", "The resistivity times λ is 9.24 × 10⁻¹⁶ Ω m² along b, 11.5 at 3° from [101] and 14.4 at 19° from [10−1], with a harmonic mean of 11.3."]}, "run_times": {"this_property": ["r²SCAN single point with band energies, 24 runs (11 atoms, 216 k-points): from 13 s (bands at 105 k-points) to 66 s (bands at 1,418 k-points) on 16 vCPUs (AMD EPYC), summing to 13 min.", "BoltzTraP2, band interpolation and Boltzmann transport, 4 runs (11 atoms, 6 bands): from 10 s (105 irreducible k-points) to 26 s (1,991 irreducible k-points) on 4 vCPUs (Intel Xeon), summing to 65 s.", "BoltzTraP2, band interpolation and Boltzmann transport, 2 runs (11 atoms, 6 bands): 94 s (5,674 irreducible k-points) and 13 min (16,472 irreducible k-points) on 32 vCPUs.", "Together these used 11 vCPU-hours."]}}